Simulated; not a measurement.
{"formula": "InU3O10", "space_group": "P-1", "property": "Bader charges", "method": {"name": "r²SCAN+U (U = 1 eV on uranium), with Bader's analysis of the density", "program": "our DFT code", "known_error": "In our tests on over 100 crystals, our DFT code's and VASP's mean charges of an element differed by 0.01 e in the median, and by about 0.3 e at most, in perchlorates, where our DFT code's match a calculation with all the electrons."}, "notes": ["Sites are numbered by element in the order of the structure's list, and are given only where an element's atoms differ by 0.05 e or more.", "A Bader charge is not an oxidation state: in a salt it's usually smaller, and in an alloy it also counts how the atoms share the space.", "Our own script averages the atoms' charges, and gives any maximum of the density on a bond between two like atoms of a non-metal or metalloid to those atoms.", "The values leave out spin–orbit coupling.", "The remaining notes are on the crystal's structure and ground state.", "The ground state's moments on uranium are the spins alone, without the orbital moments that spin–orbit coupling brings. The real moments on uranium, and their order, may be quite different, or they may vanish.", "In our tests on UO₂, CeO₂ and CeF₃, the gap in r²SCAN+U was about 1 to 3 eV too narrow (against the measured gaps in Chen and Kaltsoyannis, J. Phys. Chem. C 126, 11426, 2022; Lukens et al., Chemical Science, 2023; and Itoh et al., Journal of Luminescence, 2009).", "With spin–orbit coupling a gap in r²SCAN+U is usually too narrow, so it needn't be nearer the real one than the gap without.", "r²SCAN+U can choose the wrong magnetic order, or give one to a crystal that really has none."], "caution": "The crystal's structure or ground state is in some doubt; see the notes after the results.", "values": {"mean_charges_e": {"In": 2.07, "U": 3.02, "O": -1.11}, "charges_of_unlike_sites_e": {"U1": 2.89, "U2": 3.09, "O1": -1.18, "O2": -1.03, "O3": -1.01, "O4": -1.18, "O5": -1.17}, "mean_basin_volumes_Å3": {"In": 11.9, "U": 15.0, "O": 15.7}}, "structure": {"cell": {"a": 5.646, "b": 5.654, "c": 7.712, "alpha": 70.74, "beta": 70.46, "gamma": 72.93}, "sites": [["In", "1a", 0, 0, 0], ["U", "1b", 0, 0, 0.5], ["U", "2i", 0.4693, 0.5419, 0.2381], ["O", "2i", 0.1085, 0.8962, 0.2509], ["O", "2i", 0.2378, 0.3208, 0.3537], ["O", "2i", 0.3024, 0.2393, 0.8621], ["O", "2i", 0.3089, 0.6813, 0.9599], ["O", "2i", 0.3171, 0.7041, 0.5399]], "relaxed_in": "r²SCAN+U (U = 1 eV on uranium)", "starting_structure": "a guess, made by putting other elements into another crystal's structure, and relaxing or resizing it with learned potentials"}, "ground_state": {"method": "r²SCAN+U", "program": "our DFT code", "energy_above_hull_meV_per_atom": 0, "magnetic_order": "antiferromagnetic", "kind_of_order_is_decided_in_this_method": false}, "notes_on_the_results": {"notes": ["The remaining notes are on the crystal's structure and ground state.", "The magnetic order is undecided, since the lowest states are too close to rank with confidence."]}, "run_times": {"this_property": ["Our DFT code, r²SCAN+U single point with Bader charges (28 atoms, 96 k-points, spin-polarised): 3.6 min on 16 vCPUs (Intel Xeon)."]}}